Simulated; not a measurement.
{"formula": "Sr3AgSn2", "space_group": "Pnma", "property": "relaxed structure and formation energy", "method": {"name": "r²SCAN", "program": "dft", "known_error": "On alloys and other crystals with few anions or none in our tests, it missed measured formation enthalpies by 0.05 eV per atom and volumes by 1.5% on average. Its competing phases and elements may have used any of our builds. Put on one zero, their energies agreed within 0.13 meV per atom in nine of ten, but about one magnetic run in fifty ended in another state."}, "notes": ["A learned potential took the relaxation's first steps, and DFT finished it. No distortion of lower symmetry was looked for, except any that an order of spins or orbitals brings, so the crystal may be unstable against one.", "The values with spin–orbit coupling rest on a further run, with no atom moved. All the others leave it out.", "The hull is built from a list of measured and predicted phases of these elements, in the same method. Most of those were relaxed by a learned potential and then loosely by DFT, which in a few left the potential's cell as it was.", "In our tests the cohesive energies of 22 transition metals missed by 0.4 eV per atom on average, and a compound carries its elements' errors in proportion.", "The states at the Fermi level are averaged over about 0.1 eV.", "A label such as Sr1 counts that element's sites, in the structure's order.", "The formation energy is relative to fcc Sr (ferromagnetic in r²SCAN, unlike the real metal; the moments lower that metal by about 8 meV per Sr atom), fcc Ag and grey Sn.", "Our list of phases has no other structure of this formula, so none was compared.", "r²SCAN puts grey tin, the reference for Sn, about 0.1 eV per atom too far below white tin, the metal (against the real difference in Mehl et al., arXiv:2010.07168). So a metal's formation energy can be about 0.1 eV too high for each Sn atom, as our fit to measured intermetallics also finds, with a wide scatter. That changes its energy above the hull only where elemental Sn is a competing phase."], "values": {"formation_energy_eV_per_atom": -0.629, "energy_above_hull_meV_per_atom": 37, "cohesive_energy_eV_per_atom": 3.09, "band_gap_eV": 0.0, "states_at_fermi_level_per_eV_per_atom": 0.76, "unenhanced_sommerfeld_coefficient_mJ_per_K2_per_mol_of_atoms": 1.79, "density_g_per_cm3": 4.89, "volume_Å3_per_atom": 34.41, "magnetic_order": "none", "formation_energy_with_spin_orbit_eV_per_atom": -0.632, "band_gap_with_spin_orbit_eV": 0.0, "states_at_fermi_level_with_spin_orbit_per_eV_per_atom": 0.74, "dimensions_of_bonding": 3, "is_polar": false, "nearest_neighbours_Å": {"Ag–Sn": 2.85, "Sr–Ag": 3.29}, "neighbours": {"Sr1": "1 Ag at 3.43 Å, 5 Sn (2 at 3.44, 2 at 3.49 and 1 at 3.63 Å) and 7 Sr at 4.25 to 4.55 Å", "Sr2": "2 Ag at 3.29 Å, 5 Sn (4 at 3.47 to 3.52 and 1 at 4.22 Å) and 5 Sr (1 at 4.02, 2 at 4.20 and 2 at 4.37 Å)", "Sr3": "3 Ag (2 at 3.36 and 1 at 3.41 Å), 5 Sn (1 at 3.45, 2 at 3.47 and 2 at 3.51 Å) and 5 Sr (1 at 4.02, 2 at 4.19 and 2 at 4.20 Å)", "Ag": "3 Sn (1 at 2.85 and 2 at 2.86 Å) and 6 Sr at 3.29 to 3.43 Å", "Sn1": "1 Ag at 2.85 Å and 8 Sr (7 at 3.47 to 3.63 and 1 at 4.22 Å)", "Sn2": "2 Ag at 2.86 Å (111° apart) and 7 Sr at 3.44 to 3.52 Å"}, "lowest_mixture_of_other_formulas": [{"formula": "Sr2Sn", "space_group": "Pnma", "share_of_atoms": 0.5, "formation_energy_eV_per_atom": -0.753, "structure_is_from": "the Materials Project"}, {"formula": "SrAgSn", "space_group": "Imm2", "share_of_atoms": 0.5, "formation_energy_eV_per_atom": -0.578, "structure_is_by_analogy": true}], "energy_above_that_mixture_meV_per_atom": 37}, "structure": {"cell": {"a": 13.33, "b": 4.704, "c": 13.171}, "sites": [["Sr", "4c", 0.0511, 0.25, 0.1239], ["Sr", "4c", 0.2148, 0.25, 0.8009], ["Sr", "4c", 0.3816, 0.25, 0.055], ["Ag", "4c", 0.1275, 0.25, 0.3728], ["Sn", "4c", 0.3047, 0.25, 0.494], ["Sn", "4c", 0.4789, 0.25, 0.812]], "relaxed_in": "r²SCAN", "before_relaxation": {"source": "a calculated one from the Alexandria database", "space_group": "Pnma", "cell": {"a": 13.336, "b": 4.882, "c": 12.66}, "sites": [["Sr", "4c", 0.0509, 0.25, 0.1218], ["Sr", "4c", 0.2154, 0.25, 0.8051], ["Sr", "4c", 0.3783, 0.25, 0.0614], ["Ag", "4c", 0.1243, 0.25, 0.3763], ["Sn", "4c", 0.3043, 0.25, 0.5032], ["Sn", "4c", 0.4787, 0.25, 0.8106]]}}, "notes_on_the_results": {"notes": ["The relaxed crystal is itself among the listed phases, one from Alexandria.", "No lower state came from starting with parallel or opposed spins. The first, coarse run had moments, which died in the relaxation."]}, "run_times": {"relaxation_and_ground_state": ["The learned potential PET-MAD, first guess at the structure, which DFT may not use (24 atoms): 10 s on 4 vCPUs (AMD EPYC).", "r²SCAN single point, 12 runs: from 24 s (24 atoms, 40 k-points, light settings) to 4.4 min (48 atoms, 24 k-points, spin-polarised, light settings) on 4 vCPUs, summing to 19 min.", "r²SCAN relaxation (24 atoms, 48 k-points, spin-polarised, 6 steps): 7 s on one H100 GPU.", "r²SCAN relaxation (24 atoms, 48 k-points, spin-polarised, 6 steps): 4.9 min on 4 vCPUs (AMD EPYC).", "r²SCAN single point with band energies (24 atoms, 81 k-points, bands at 87 k-points): 2.0 min on 4 vCPUs (AMD EPYC 9R45).", "r²SCAN single point with density of states (24 atoms, 32 k-points, 256-point k-mesh for the density of states): 1.7 min on 4 vCPUs (Intel Xeon 6975P-C).", "r²SCAN+SOC single point with density of states (24 atoms, 32 k-points, 256-point k-mesh for the density of states): 4.2 min on 16 vCPUs (AMD EPYC).", "Together these used 3.0 vCPU-hours and 7 s of an H100."]}}